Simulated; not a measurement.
{"formula": "Ca2InIrO6", "space_group": "P2_1/c", "property": "effective masses", "method": {"name": "r²SCAN without spin–orbit coupling or phonons, as the bare bands' conductivity masses, averaged over each edge's carriers at 300 K", "program": "The DFT code and BoltzTraP2 26.3.1", "known_error": "We have no test on magnets or on bands as narrow as its electrons' and holes', whose masses depend strongly on the functional, and whose real carriers often hop as small polarons."}, "notes": ["A carrier's mass is the harmonic mean over directions.", "The distance to the next band is the least at one k-point, among the states within 0.1 eV of the edge.", "The masses are averaged over magnetic domains.", "Spin–orbit coupling on its heavy atoms can change the masses markedly.", "The moments are held in their order, which a real crystal may have lost at 300 K. Another order, even of nearly the same energy, can halve or double a heavy mass.", "The remaining notes are on the crystal's structure and ground state.", "The magnetic orders were compared without spin–orbit coupling, which is strong on Ir, and can change which is lowest.", "r²SCAN can choose the wrong magnetic order, or give one to a crystal that really has none."], "caution": "Some of these results are doubtful; see the notes after them.", "values": {"electron_mass_mₑ": 5.8, "electron_masses_by_direction_mₑ": {"along c": 4.1, "along b": 5.7, "normal to the bc plane": 9.7}, "electron_density_of_states_mass_mₑ": 4.6, "effective_density_of_conduction_states_at_300_K_per_cm3": 2.5e+20, "distance_to_the_next_conduction_band_of_its_spin_eV": 0.01, "hole_mass_mₑ": 4.0, "hole_masses_by_direction_mₑ": {"at 26° from the normal to the bc plane": 2.4, "along b": 3.7, "at 6° from [10−1]": 14}, "hole_density_of_states_mass_mₑ": 5.7, "effective_density_of_valence_states_at_300_K_per_cm3": 3.4e+20, "distance_to_the_next_valence_band_of_its_spin_eV": 0.07}, "structure": {"cell": {"a": 5.457, "b": 5.712, "c": 9.507, "beta": 124.29}, "sites": [["Ca", "4e", 0.2641, 0.0592, 0.7499], ["In", "2a", 0, 0, 0], ["Ir", "2d", 0.5, 0, 0.5], ["O", "4e", 0.1519, 0.0471, 0.2603], ["O", "4e", 0.2625, 0.6846, 0.0497], ["O", "4e", 0.3773, 0.2098, 0.0622]], "relaxed_in": "r²SCAN", "starting_structure": "a calculated one from the Alexandria database"}, "ground_state": {"method": "r²SCAN", "program": "dft", "energy_above_hull_meV_per_atom": 36, "magnetic_order": "antiferromagnetic"}, "notes_on_the_results": {"notes": ["The gap of these bands, 0.21 eV, is well under HSE06's, 1.40, but HSE06 can overstate the gaps of such compounds, so either may be the nearer.", "The real crystal may be a metal, without these band edges.", "The magnetic cell is twice as large as the crystal's primitive cell. That folds the bands, so the next band can be the same one, brought from another wavevector.", "The remaining notes are on the crystal's structure and ground state.", "The ground state's band edges weren't searched for again with spin–orbit coupling, so its gap with that may be too wide.", "Without a U, the gap in r²SCAN of a compound with moments on an open d shell can be several times too narrow.", "By the formula's charges, its Ir has four 5d electrons, and in an octahedron spin–orbit coupling usually leaves such an ion with no moment (J = 0). So the real crystal may well have no moments on Ir, and no order of them. In our tests K₂OsBr₆ and Ba₂YIrO₆ kept their moments even with the coupling, though both are really non-magnetic (Warzanowski et al., doi:10.1103/PhysRevB.108.125120, 2023; and Hammerath et al., arXiv:1707.06027, 2017)."]}, "run_times": {"this_property": ["r²SCAN single point with band energies, 7 runs (40 atoms, 200 k-points, spin-polarised): from 95 s (bands at 16 k-points) to 4.2 min (bands at 320 k-points) on 16 vCPUs (AMD EPYC), summing to 20 min.", "BoltzTraP2, band interpolation and Boltzmann transport (40 atoms, 14 bands, 580 irreducible k-points): 28 s on 4 vCPUs (AMD EPYC).", "Together these used 5.4 vCPU-hours."]}}